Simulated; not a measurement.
{"formula": "CsLiB2Cl8", "space_group": "R-3", "property": "orbital make-up of the electronic states", "method": {"name": "r²SCAN+rVV10, with Löwdin's projections of the states", "program": "our DFT code", "known_error": "In our tests on 61 crystals, our DFT code and VASP agreed within 0.05 eV on a centre and 1 point on a share nine times in ten, but another choice of orbitals often changes a share by 10 to 60% of itself, and typically moves a centre by 0.1 eV, or by 0.3 for an early metal's d and 0.7 for a metal's p."}, "notes": ["Our DFT code projects the states on free atoms' orbitals, made orthogonal by Löwdin's method, and our own script averages over energy, so counts and shares are approximate.", "A shell's centre is the mean energy of the middle 80% of its filled states, over all its element's atoms, and its marks are the means around their 10% and 90% points. Its count includes its share of the bonds, so a formally empty shell has one too.", "Energies are from the valence-band top, and states are counted down to −17 eV. A shell may have gaps between its marks, so its centre is a mean and needn't be a level. Weight in a distant band can pull a mark far out, and the centre too.", "The shares of the highest filled and the lowest empty state are means over any states that are degenerate with them. Those within 0.3 eV can differ, since a flatter band nearby can outweigh that state.", "The empty d shell of Cs isn't projected on, so the other atoms' shares take in part of that weight.", "These states are calculated without spin–orbit coupling, which would split Cs 5p.", "The remaining notes are on the crystal's structure and ground state.", "The gap of a halide in r²SCAN+rVV10 is typically 25 to 35% too narrow, by our tests."], "caution": "Some of these results are doubtful; see the notes after them.", "structure": {"cell": {"a": 6.03, "c": 26.511}, "sites": [["Cs", "3a", 0, 0, 0], ["Li", "3b", 0, 0, 0.5], ["B", "6c", 0, 0, 0.2466], ["Cl", "6c", 0, 0, 0.3167], ["Cl", "18f", 0.0044, 0.2954, 0.2242]], "relaxed_in": "r²SCAN+rVV10", "starting_structure": "a calculated one from the Alexandria database"}, "values": {"filled_shells": {"Cs 5p": {"electrons_per_atom": 6.0, "centre_eV": -5.56, "lower_mark_eV": -5.7, "upper_mark_eV": -4.7}, "B 2p": {"electrons_per_atom": 2.1, "centre_eV": null, "lower_mark_eV": null, "upper_mark_eV": -3.6}, "Cl 3p": {"electrons_per_atom": 5.3, "centre_eV": -1.6, "lower_mark_eV": -4.6, "upper_mark_eV": -0.2}}, "shares_within_0.3_eV_of_the_valence_band_top_percent": {"Cl 3p": 99, "the rest": 1}, "shares_within_0.3_eV_of_the_conduction_band_bottom_percent": {"Cl 3p": 23, "B 2p": 9, "the rest": 67}, "shares_of_the_highest_filled_state_percent": {"Cl 3p": 98, "the rest": 1}, "shares_of_the_lowest_empty_state_percent": {"Cl 3p": 23, "B 2p": 7, "the rest": 70}}, "ground_state": {"method": "r²SCAN+rVV10", "program": "our DFT code", "energy_above_hull_meV_per_atom": 16, "magnetic_order": "none"}, "notes_on_the_results": {"notes": ["Part of B 2p lies far down, among the s bands, which pull its lower mark down to −14.1 eV, and can pull its centre too, which comes out at −7.34 eV, so neither is given as a value.", "The highest energy at which Cs 5p holds most of the states is −5.38 eV, and the next band begins 1.25 eV above that.", "The rest of the states lies in shells that aren't named, such as most elements' outer s, or in no orbital, as between the atoms. At the conduction-band bottom it is so large that the named shells are a poor description. Most metals' empty p shells aren't projected on, so their neighbours' counts and shares take in part of that weight."]}, "run_times": {"this_property": ["Our DFT code, r²SCAN+rVV10 single point with density of states (12 atoms, 5×5×5 k-mesh, 11×11×11 k-mesh for the density of states): 39 s on 16 vCPUs (Intel Xeon)."]}}